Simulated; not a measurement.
{"formula": "YPtSb", "space_group": "F-43m", "property": "point defect", "of": {"defect": "O on Sb's site"}, "method": {"name": "HSE06 supercell at one k-point, with the atoms held where r²SCAN left them after a search in PBEsol, and corrected for its size", "program": "VASP 6.6.1, with our DFT code for the band gap and the permittivities, our DFT code for the step to the valence-band top, and pydefect 0.10.1 for the correction", "known_error": "Twenty donors' levels were 0.13 eV from measured ones on average, but the eight deeper than 0.1 eV were 0.3 off and the worst 1.2. Any check of this hybrid's levels against measurement, here or in the notes, used r²SCAN's step from the supercell's highest filled level to the valence-band top. None was repeated with the hybrid's own step, which is used here. That step is calculated in our DFT code, and is taken to be the same in VASP."}, "notes": ["Only the nearest neighbours are listed, so longer bonds may be left out.", "The remaining notes are on the crystal's structure and ground state.", "The ground state's two gaps alone don't show whether spin–orbit coupling has inverted the bands.", "With spin–orbit coupling a gap in r²SCAN is usually too narrow, unless the bands are inverted, so it needn't be nearer the real one than the gap without."], "caution": "Some of these results are doubtful; see the notes after them.", "values": {"host_band_gap_eV": 0.79, "stable_charges": [0, -1], "further_charges_may_be_stable": true, "transition_levels": [{"charges": "0/-1", "above_valence_band_eV": 0.19, "below_conduction_band_eV": 0.6}]}, "structure": {"cell": {"a": 6.585}, "sites": [["Y", "4a", 0, 0, 0], ["Pt", "4c", 0.25, 0.25, 0.25], ["Sb", "4b", 0.5, 0.5, 0.5]], "relaxed_in": "r²SCAN", "starting_structure": "a measured one from the Crystallography Open Database"}, "ground_state": {"method": "r²SCAN", "program": "our DFT code", "energy_above_hull_meV_per_atom": 0, "magnetic_order": "none"}, "notes_on_the_results": {"notes": ["Charges from +1 to −3 were calculated, in a supercell of 48 atoms whose images lie 11.4 Å apart. There, at one mean-value k-point, away from Γ, VASP relaxed 20 defect structures with PBEsol, and then, with r²SCAN, the best at each charge that the defect held. A relaxation stops, often at its first step in the second functional, once it is predicted to gain under 4 meV more in the first or 8 meV in the second, and that gain is counted. One that runs out of steps may have up to 50 meV left. The size correction (after Kumagai and Oba) uses a static permittivity of 19.3. Across a direct gap of only 0.46 eV that permittivity may be too large, and so the correction too small.", "VASP then ran HSE06 on five of the defect's structures and on the perfect cell, with the atoms held. Those are the states that were stable in r²SCAN or might become so, and the hybrid hasn't tested any other charge. The valence-band top is the perfect cell's highest level, moved by HSE06's own step from its k-point to the true top, and the gap of 0.8 eV is HSE06's by our DFT code. These values leave out spin–orbit coupling, which narrows the ground state's gap by 0.21 eV. The step from the perfect cell's highest filled level to the valence-band top is 0.64 eV, by two HSE06 runs in our DFT code on r²SCAN's structures: the perfect supercell at its one k-point, and the crystal's own cell on a k-mesh. Having only one k-point shifts that level, usually downwards through the exact exchange, and counting the step from it cancels that error.", "A carrier is widely spread in the hybrid. In so small a cell its exchange with itself and the size correction then make its level too deep, so that isn't settled.", "A charge of −2 isn't counted, since its last carriers are probably the band's own, which only so small a cell holds near the defect.", "As the Fermi level rises through the gap, the defect's charge seems to go from 0 to −1, then −2. (0/−1) lies 0.19 eV above the valence-band top and 0.60 eV below the conduction-band bottom. (−1/−2) isn't settled, and came out 0.66 eV above the valence-band top and 0.13 eV below the conduction-band bottom. No positive state was found to be stable in the gap (though the crossing (+1/0) lies only 0.17 eV inside the valence band).", "Counting from the valence-band top, the study from r²SCAN's energies, in the same gap, has (0/−1) at 0.23 eV.", "At a charge of 0, with one unpaired electron and 61% of the atoms' spin on four Y and one Pt, it has 3 Y at 2.23 Å, where Sb had 4 Pt at 2.85 Å and 6 Y at 3.29 Å (of which 3 Y are now 4.40 Å away and 4 Pt are now 3.10 to 4.60 Å away), and lies 1.6 Å off the site. At a charge of −1, it has 3 Y at 2.21 Å, where Sb had 4 Pt at 2.85 Å and 6 Y at 3.29 Å (of which 3 Y are now 4.47 Å away and 4 Pt are now 3.15 to 4.61 Å away), and lies 1.7 Å off the site. At a charge of −2, with one unpaired electron and 53% of the atoms' spin on four Y and one Pt, it has 3 Y at 2.15 to 2.20 Å, where Sb had 4 Pt at 2.85 Å and 6 Y at 3.29 Å (of which 3 Y are now 4.57 to 4.62 Å away and 4 Pt are now 3.19 to 4.81 Å away), and lies 1.9 Å off the site.", "At a charge of −2 a carrier has a wide orbital, which in so small a cell gains up to 0.11 eV too much by exchange with itself, so it may be bound that much less.", "That near the conduction-band bottom, and at so high a charge, (−1/−2) may not lie in the gap at all, given the error of the correction for the cell's size.", "The remaining notes are on the crystal's structure and ground state.", "Without spin–orbit coupling, a narrow gap in r²SCAN of a compound of Sb, Te, Hg or Tl can be too wide as well as too narrow."]}, "run_times": {"this_property": ["Our DFT code, r²SCAN single point (3 atoms, 5×5×5 k-mesh): 6 s on 4 vCPUs (AMD EPYC).", "Our DFT code, HSE06 single point (3 atoms, 6×6×6 k-mesh): 9 s on 16 vCPUs (AMD EPYC).", "Our DFT code, r²SCAN single point with band energies (3 atoms, 7×7×7 k-mesh, bands at 4 k-points): 5 s on 4 vCPUs (AMD EPYC).", "Our DFT code, r²SCAN DFPT Γ-point phonons, permittivity and Born charges with their ground state (3 atoms, 8×8×8 k-mesh, further k-points of its own for the field's response): 38 s on 4 vCPUs (AMD EPYC).", "pydefect, finite-size charge corrections, 25 runs: 1 to 3 s each on 4 vCPUs, summing to 51 s.", "Our DFT code, HSE06 single point of the perfect supercell for the step to the valence-band top (48 atoms, 1 k-point): 50 s on 16 vCPUs (Intel Xeon).", "Our DFT code, HSE06 single point with band edges for the step to the valence-band top (3 atoms, 392 k-points): 39 s on 16 vCPUs (Intel Xeon).", "Its runs, timed or not, include those on the perfect crystal, and the semilocal search for the defect's structures."]}}